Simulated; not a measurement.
{"step": "Ni(CH2CHCH2)* + H* → Ni* + CH3CHCH2*", "face": "δ-Ni₂Si(100)", "about": "Part of a network of reactions for the thermal atomic layer deposition of Ni2Si on itself. The slab was cut from the crystal at rev-vdW-DF2's lattice (a = 5.016, b = 3.715, c = 7.040 Å), and is 6.9 Å thick, with its lowest 44% of atoms held and Ni outermost. In rev-vdW-DF2 it had the lowest surface energy, by only 1 to 3%, of 57 endings of 9 low-index faces that aren't polar, each in its smallest cell, at chemical potentials midway between those of the film's equilibria with its two neighbouring solids. In rev-vdW-DF2's tests of this slab with Cl, CO and an adatom, a finer k-mesh than the energies' moved an energy of adsorption by up to 0.007 eV (0.5%), a wider cell (where the site was the same) by 0.009 eV (0.7%), and more held layers by 0.07 eV (5.0%), where the percentages are of those energies' mean size. The film is taken to be this form of the crystal, though it may grow in another, or be amorphous.", "method": "Plane-wave PAW DFT in our DFT code. rev-vdW-DF2 made the structures and vibrations, from starts that learned potentials proposed, and r²SCAN+rVV10, optB88-vdW and RPBE are single points on those structures. optB88-vdW is close kin to rev-vdW-DF2, so their agreement shows little, and RPBE has no dispersion, so it binds large fragments too weakly. A star marks what is adsorbed. Each fragment is alone in its cell on a clean face, where a film that grows is crowded and rough. Energies are electronic, with no zero-point energy unless they say so. The slab is Ni48Si24, with its lowest 32 atoms held, in a cell of 1.05 nm² by 22.5 Å, with a dipole correction. Its k-mesh is 2×2 shifted for structures and 3×3 for energies, which are extrapolated from a Gaussian smearing of 0.2 eV. Each energy had a search for lower electronic states. rev-vdW-DF2's also tested for a magnet, and the other methods have spin only where it found one. Wavenumbers are with the slab held still, so by the reduced mass the stretch of a bond to one of its atoms is too low, by up to about half where that atom is much the lighter. Reactants and products are each at their lowest found, and apart, from runs that aren't among those timed here. Atoms count as bonded within 1.22 times the sum of their covalent radii plus 0.1 Å, and hollows of different stacking aren't told apart.", "search": "The learned potential PET-MAD began 32 scans, and refined the lowest. Another learned potential climbed from 32 copies of the lowest tops. DFT tried 2 of the lowest paths, and a lower one may exist. Moves between sites and conformers are taken to be faster than the step. One calculator jumped between all these structures, which is the likely cause of any warning on its trajectory's energy.", "known_errors": ["Against 15 barriers of small molecules on Ru, Rh, Ir and NiAl, derived from measurements (three are those of functionals that match molecular beams, one of them RPBE), the mean absolute error was 0.41 eV (46% of the mean size) in rev-vdW-DF2, 0.50 (55%) in r²SCAN+rVV10, 0.35 (39%) in optB88-vdW and 0.16 (18%) in RPBE. On average rev-vdW-DF2 put the 7 from the gas 0.56 eV (77%) too low, the 5 splittings on the surface 0.29 eV (31%) too low and the 3 recombinations 0.28 eV (22%) too high. In rev-vdW-DF2, 29 differences between them of over 0.2 eV (0.87 on average) were 58% off, and 86% had the right sign. So rev-vdW-DF2 missed our pass mark (0.2 eV and 25%, with differences under 50% off and 85% right in sign). RPBE met it. Trends between faces are barely tested. No measured case had a halogen, a precursor or a large ligand, or was on Mo or a silicide.", "In all 26 whole reactions that were checked against tabulated enthalpies (of metal halides, carbonyls and RuO₄), all four methods put the way from the gaseous precursor to the film too far uphill, by a mean 1.6 to 1.9 eV a molecule (47% to 57% of the mean size). Their spread doesn't show this error, and how it's shared among the steps is unknown.", "A random 162 steps were searched again on PET-MAD alone, about three times as hard and from another seed. In rev-vdW-DF2 its top was over 0.1 eV lower (about 14% of a typical barrier) in 24, and that much higher in 11. Only 10 of the lower ones were converged saddles that lead to the products, and those were at most 0.5 eV lower.", "As a test of the program alone, VASP made r²SCAN+rVV10 single points on the same structures for 1099 steps of smaller fragments without spin. Its barriers differed from our DFT code's by a mean 0.004 eV (0.6% of their mean size), and by at most 0.03."], "outcome": "The top is a saddle that was converged on DFT's forces, with a negative curvature along its mode. DFT relaxations from its two sides gave the structures before and after it. Those could stop at 0.05 eV/Å, so either may be a shelf and no true minimum. It's the highest point of a path of several stages, not all of which DFT followed.", "top_above_the_reactants_eV": {"rev-vdW-DF2": 0.44, "r²SCAN+rVV10": 0.43, "optB88-vdW": 0.49, "RPBE": 0.47, "range": "0.06 eV, 13% of their mean size (0.06 eV without RPBE)"}, "reaction_energy_eV": {"rev-vdW-DF2": -0.2, "r²SCAN+rVV10": 0.0, "optB88-vdW": -0.39, "RPBE": -0.45, "range": "0.45 eV, 173% of their mean size (0.39 eV without RPBE)", "signs": "too near zero to tell"}, "rates": {"about": "By transition-state theory, at kT/h over the highest in free energy of the top and the two sides, with no tunnelling, diffusion or count of equivalent paths. Where two fragments meet, a constant is per site, and is to be multiplied by both coverages. The adsorbate's atoms vibrate harmonically on a rigid slab, with imaginary modes and those under 50 cm⁻¹ raised to that, which understates the entropy of what is loosely bound.", "°C": [200, 300, 400], "forward": {"rev-vdW-DF2_zero_point_change_to_the_top_eV": -0.02, "rev-vdW-DF2_prefactor_over_the_top_at_300_°C_per_s": "5.5e+12", "log10_rate_constant_per_s": {"rev-vdW-DF2": [8.2, 9.0, 9.6], "r²SCAN+rVV10": [8.3, 9.1, 9.7], "optB88-vdW": [7.7, 8.6, 9.2], "RPBE": [7.8, 8.7, 9.3], "range": [0.6, 0.5, 0.5], "range_without_RPBE": [0.6, 0.5, 0.5]}}, "backward": {"rev-vdW-DF2_zero_point_change_to_the_top_eV": -0.18, "rev-vdW-DF2_prefactor_over_the_top_at_300_°C_per_s": "9.6e+11", "log10_rate_constant_per_s": {"rev-vdW-DF2": [7.0, 7.9, 8.6], "r²SCAN+rVV10": [9.4, 9.8, 10.2], "optB88-vdW": [4.6, 5.9, 6.8], "RPBE": [4.0, 5.5, 6.5], "range": [5.4, 4.3, 3.7], "range_without_RPBE": [4.8, 3.9, 3.4]}}}, "in_rev-vdW-DF2": {"apart": {"Ni(CH2CHCH2)*": "Ni to 3 Ni and 2 Si; C to 1 Ni (×3)", "H*": "H to 2 Ni", "Ni*": "Ni to 4 Ni and 3 Si", "CH3CHCH2*": "C to 1 Ni (×2)"}, "along_the_path": {"before": {"eV_against_the_top_on_the_structures_mesh": -0.19, "parting_Ni1–C2_Å": 2.07, "forming_C7–H10_Å": 2.35, "bonded": "Ni to 4 Ni and 2 Si; C to 1 Ni (×2); H to 2 Ni"}, "top": {"eV_against_the_top_on_the_structures_mesh": 0.0, "parting_Ni1–C2_Å": 2.01, "forming_C7–H10_Å": 1.52, "bonded": "Ni to 4 Ni and 2 Si; C to 1 Ni (×3); H to 1 Ni"}, "after": {"eV_against_the_top_on_the_structures_mesh": -0.69, "parting_Ni1–C2_Å": 2.06, "forming_C7–H10_Å": 1.1, "bonded": "Ni to 3 Ni and 3 Si"}}, "at_the_top": {"bonds_to_the_slab_Å": {"Ni1–Si(s)": [2.25, 2.28], "Ni1–Ni(s)": [2.39, 2.62, 2.66, 2.67], "C2–Ni(s)": [2.24], "C5–Ni(s)": [2.26], "C7–Ni(s)": [2.06], "H10–Ni(s)": [1.59]}, "own_bonds_Å": {"Ni1–C2": 2.01, "Ni1–C5": 2.18, "C2–C5": 1.46, "C5–C7": 1.46}, "bader_charge_e": -0.29, "bader_charges_e": {"Ni1": 0.03, "C2": -0.22, "C5": -0.13, "C7": -0.11}, "work_function_eV": {"clean": 4.95, "with_it": 4.17}, "d_band_centre_of_the_bonded_atoms_when_clean_eV": -1.56, "largest_move_of_a_slab_atom_Å": 0.38, "wavenumbers_cm-1": "703i 100 107 114 177 195 203 322 399 419 444 484 658 834 875 910 960 1011 1099 1152 1179 1332 1372 1415 1562 2711 2991 3010 3028 3074", "structure_Å": "Ni1 0.00 0.00 0.49; C2 1.35 0.36 1.93; H3 2.43 0.69 1.91; H4 1.23 -0.53 2.55; C5 0.39 1.43 2.09; H6 -0.57 1.19 2.56; C7 0.76 2.84 2.15; H8 0.05 3.49 2.68; H9 1.80 3.03 2.44; H10 1.04 3.73 0.95; Ni(s) -0.96 -0.94 -1.81; Ni(s) 0.77 0.88 -1.59; Si(s) 1.20 -1.46 -0.72; Si(s) -1.52 1.18 -0.72; Ni(s) 2.57 0.27 0.05; Ni(s) 0.17 2.64 0.19"}}, "run_times": ["a search for a fragment's poses with the learned potential PET-MAD (81 atoms): 751 s on 16 vCPUs (AMD EPYC).", "a search for a step's saddles with the learned potential PET-MAD (82 atoms): 1,618 s on 16 vCPUs (AMD EPYC).", "rev-vdW-DF2 search for a saddle and its ends in our DFT code, with the learned potential PET-MAD choosing the steps (82 atoms): 1,028 s on 16 vCPUs (AMD EPYC).", "rev-vdW-DF2 relaxation of a slab in our DFT code (72 atoms): 23 s on 16 vCPUs (AMD EPYC).", "rev-vdW-DF2 single point on a slab in our DFT code, with a search for lower electronic states, 3 runs (72 to 82 atoms): 21 to 200 s each on 16 vCPUs (AMD EPYC).", "r²SCAN+rVV10 single point on a slab in our DFT code, with a search for lower electronic states, 2 runs (72 to 82 atoms): 89 to 203 s each on 16 vCPUs (AMD EPYC).", "optB88-vdW single point on a slab in our DFT code, with a search for lower electronic states, 2 runs (72 to 82 atoms): 32 to 92 s each on 16 vCPUs (AMD EPYC, Intel Xeon).", "RPBE single point on a slab in our DFT code, with a search for lower electronic states, 2 runs (72 to 82 atoms): 26 to 35 s each on 16 vCPUs (AMD EPYC).", "searches for saddles and their ends with a learned potential, and not DFT (82 atoms): 40 s on one shared H100.", "rev-vdW-DF2 force constants of an adsorbate by finite differences in our DFT code, 2 runs (82 atoms): 433 to 2,597 s each on 16 vCPUs (AMD EPYC, Intel Xeon)."]}